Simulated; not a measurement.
{"formula": "MnRh3In2", "space_group": "Cmmm", "property": "orbital make-up of the electronic states", "method": {"name": "r²SCAN, with Löwdin's projections of the states", "program": "our DFT code", "known_error": "In our tests on 61 crystals, our DFT code and VASP agreed within 0.05 eV on a centre and 1 point on a share nine times in ten, but another choice of orbitals often changes a share by 10 to 60% of itself, and typically moves a centre by 0.1 eV, or by 0.3 for an early metal's d and 0.7 for a metal's p."}, "notes": ["Our DFT code projects the states on free atoms' orbitals, made orthogonal by Löwdin's method, and our own script averages over energy, so counts and shares are approximate.", "A shell's centre is the mean energy of the middle 80% of its filled states, over all its element's atoms, and its marks are the means around their 10% and 90% points. Its count includes its share of the bonds, so a formally empty shell has one too.", "Energies are from the Fermi level, and states are counted down to −12 eV, or −17 for In 5s and In 5p. A shell may have gaps between its marks, so its centre is a mean and needn't be a level. Weight in a distant band can pull a mark far out, and the centre too.", "Densities of states are of both spins, and are converged to about 5%, except beside narrow peaks and in dips. Those at the Fermi level are averaged over about 0.1 eV, so beside a steep edge they take in its tail.", "The rest of the states lies in shells that aren't named, such as most elements' outer s, or in no orbital, as between the atoms. Most metals' empty p shells aren't projected on, so their neighbours' counts and shares take in part of that weight.", "These states are calculated without spin–orbit coupling, which would split In 5p.", "The remaining notes are on the crystal's structure and ground state.", "r²SCAN can give a metal moments that are too large, or that the real one lacks, and can choose the wrong order."], "values": {"filled_shells": {"Mn 3d": {"electrons_per_atom": 5.4, "centre_eV": -2.78, "lower_mark_eV": -4.3, "upper_mark_eV": -1.0}, "Rh 4d": {"electrons_per_atom": 8.5, "centre_eV": -2.36, "lower_mark_eV": -4.3, "upper_mark_eV": -0.9}, "In 5s": {"electrons_per_atom": 1.0, "centre_eV": -6.72, "lower_mark_eV": -8.9, "upper_mark_eV": -3.3}, "In 5p": {"electrons_per_atom": 2.1, "centre_eV": -3.89, "lower_mark_eV": -7.3, "upper_mark_eV": -1.2}}, "states_at_the_fermi_level_per_eV_per_atom": 0.21, "mean_states_per_eV_per_atom_in_ranges_from_the_fermi_level": {"−1.5 to 0 eV": 0.92, "−0.3 to 0 eV": 0.22, "0 to 0.3 eV": 0.2, "0 to 1.5 eV": 0.4}, "shares_at_the_fermi_level_percent": {"Rh 4d": 59, "In 5p": 17, "Mn 3d": 12, "In 5s": 2, "the rest": 10}, "states_at_the_fermi_level_per_eV_per_atom_of_its_element": {"Mn 3d": 0.14, "Rh 4d": 0.24, "In 5s": 0.012, "In 5p": 0.11}}, "structure": {"cell": {"a": 4.461, "b": 13.386, "c": 6.294}, "sites": [["Mn", "4i", 0, 0.1682, 0], ["Rh", "4k", 0, 0, 0.2469], ["Rh", "8n", 0, 0.3313, 0.2425], ["In", "2b", 0.5, 0, 0], ["In", "2c", 0.5, 0, 0.5], ["In", "4j", 0, 0.1668, 0.5]], "relaxed_in": "r²SCAN", "starting_structure": "a calculated one from the Alexandria database"}, "ground_state": {"method": "r²SCAN", "program": "our DFT code", "energy_above_hull_meV_per_atom": 14, "magnetic_order": "ferromagnetic"}, "notes_on_the_results": {"notes": ["Within 1.5 eV of the Fermi level the density of states, per eV and atom and averaged over about 0.1 eV, is highest (1.82) at the lower end of that range. Within 1.5 eV of the Fermi level it is lowest (0.19) at +0.20 eV.", "The remaining notes are on the crystal's structure and ground state.", "The crystal lies 14 meV per atom above another structure of this formula, one built by analogy with a form of TbRh₃In₂, in space group P-3m1."]}, "run_times": {"this_property": ["Our DFT code, r²SCAN single point with density of states (12 atoms, 486 k-points, 2,816-point k-mesh for the density of states, spin-polarised): 3.4 min on 16 vCPUs (Intel Xeon)."]}}